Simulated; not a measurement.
{"formula": "Cu4Ag2Au5", "space_group": "C2/m", "property": "orbital make-up of the electronic states", "method": {"name": "r²SCAN, with Löwdin's projections of the states", "program": "our DFT code", "known_error": "In our tests on 61 crystals, our DFT code and VASP agreed within 0.05 eV on a centre and 1 point on a share nine times in ten, but another choice of orbitals often changes a share by 10 to 60% of itself, and typically moves a centre by 0.1 eV, or by 0.3 for an early metal's d and 0.7 for a metal's p."}, "notes": ["Our DFT code projects the states on free atoms' orbitals, made orthogonal by Löwdin's method, and our own script averages over energy, so counts and shares are approximate.", "A shell's centre is the mean energy of the middle 80% of its filled states, over all its element's atoms, and its marks are the means around their 10% and 90% points. Its count includes its share of the bonds, so a formally empty shell has one too.", "Energies are from the Fermi level, and states are counted down to −12 eV. A shell may have gaps between its marks, so its centre is a mean and needn't be a level. Weight in a distant band can pull a mark far out, and the centre too.", "Densities of states are of both spins, and are converged to about 5%, except beside narrow peaks and in dips. Those at the Fermi level are averaged over about 0.1 eV, so beside a steep edge they take in its tail.", "These states are calculated without spin–orbit coupling, which would split Au 5d."], "caution": "Some of these results are doubtful; see the notes after them.", "values": {"filled_shells": {"Cu 3d": {"electrons_per_atom": 9.8, "centre_eV": -2.46, "lower_mark_eV": -4.2, "upper_mark_eV": -1.8}, "Ag 4d": {"electrons_per_atom": 9.9, "centre_eV": -4.89, "lower_mark_eV": -6.4, "upper_mark_eV": -2.9}, "Au 5d": {"electrons_per_atom": 9.8, "centre_eV": -4.63, "lower_mark_eV": -6.4, "upper_mark_eV": -2.4}}, "states_at_the_fermi_level_per_eV_per_atom": 0.26, "mean_states_per_eV_per_atom_in_ranges_from_the_fermi_level": {"−1.5 to 0 eV": 0.3, "−0.3 to 0 eV": 0.28, "0 to 0.3 eV": 0.27, "0 to 1.5 eV": 0.26}, "shares_at_the_fermi_level_percent": {"Cu 3d": 13, "Au 5d": 13, "Ag 4d": 3, "the rest": 70}, "states_at_the_fermi_level_per_eV_per_atom_of_its_element": {"Cu 3d": 0.097, "Ag 4d": 0.047, "Au 5d": 0.073}}, "structure": {"cell": {"a": 9.055, "b": 4.026, "c": 9.486, "beta": 101.96}, "sites": [["Cu", "4i", 0.1917, 0, 0.2719], ["Cu", "4i", 0.4501, 0, 0.1762], ["Ag", "4i", 0.0803, 0, 0.644], ["Au", "2a", 0, 0, 0], ["Au", "4i", 0.2803, 0, 0.902], ["Au", "4i", 0.3608, 0, 0.5587]], "relaxed_in": "r²SCAN", "starting_structure": "a calculated one from the Alexandria database"}, "ground_state": {"method": "r²SCAN", "program": "our DFT code", "energy_above_hull_meV_per_atom": 54, "magnetic_order": "none"}, "notes_on_the_results": {"notes": ["Within 1.5 eV of the Fermi level the density of states, per eV and atom and averaged over about 0.1 eV, is highest (0.48) at the lower end of that range. Within 1.5 eV of the Fermi level it is lowest (0.23) at the upper end of that range.", "The rest of the states lies in shells that aren't named, such as most elements' outer s, or in no orbital, as between the atoms. At the Fermi level it is so large that the named shells are a poor description. Most metals' empty p shells aren't projected on, so their neighbours' counts and shares take in part of that weight."]}, "run_times": {"this_property": ["Our DFT code, r²SCAN single point with density of states (11 atoms, 400 k-points, 2,268-point k-mesh for the density of states): 36 s on 16 vCPUs (AMD EPYC)."]}}